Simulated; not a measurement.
{"molecule": "GaMe(NMe3)", "what": "The cross section and rate for the ionisation of methyl(trimethylamine)gallium by electrons, with its polarisability, in the gas", "formula": "C4H12GaN", "ligands": {"Me": "methyl", "NMe3": "trimethylamine"}, "about": "Each species is calculated as one molecule in vacuum, in its lowest form found. Molecules are chosen to fill series, and some have never been made.", "series": ["The ions of MMe(NMe3), in the gas", "The ions of Ga(NMe3)X, in the gas", "The ions of GaMeL (L neutral), in the gas", "The ions of GaMeₙ(NMe3), in the gas"], "method": {"structure": "The lowest form found of the neutral, a singlet, from starts that the learned potential OrbMol-v2 proposed. It was relaxed in ωB97X-D3(BJ), in PySCF.", "cross_section": "The binary-encounter-Bethe (BEB) model of Kim and Rudd (Phys. Rev. A 50, 3954), a formula with no fitted constant, on the binding and kinetic energies of Hartree–Fock orbitals from PySCF 2.15.1. Those are in def2-TZVP. The level with the largest share (99%) of the orbital that ωB97X-D3(BJ)'s ion lacks is moved to ωB97M-V's vertical ionisation energy, as is any that lies above that, and the others keep Hartree–Fock's energies, which are often too deep. The rates depend strongly on those levels, so they're rougher than the peak. It's the total over all the ions that a collision gives, but leaves out excitation followed by autoionisation. Orbitals of like energies are listed together. Atoms beyond Ne have that basis uncontracted, and SBKJC core potentials, after Huo and Kim (Chem. Phys. Lett. 319, 576). Ionisation from those cores is left out.", "on_G₀W₀'s_levels": "The same sum, on ωB97X-D3(BJ)'s orbitals in that basis, with their binding energies from PySCF's G₀W₀ (density-fitted, by analytic continuation), and with no level moved. Each estimates a band of the photoelectron spectrum, without spin–orbit coupling, though beyond about 20 eV a real band often breaks up into satellites. Levels that DFT puts deeper than 40 eV only keep DFT's energies, and are marked so. A level's make-up is Löwdin's, in the free atoms' orbitals.", "dipole_and_polarisability": "ωB97M-V without its VV10 term, in PySCF, with all electrons in x2c-TZVPPall and diffuse functions. The polarisability is the electronic part alone, from the dipole in small static fields."}, "checks_against_measurements": ["On 13 measured peak cross sections of main-group molecules (etchants, CO2 and halides of Si, Ga, Ge and Sn), BEB on Hartree–Fock's levels is off by a mean of 1.54 Å² (20.6%), and it misses the limits that were set beforehand (20% in values, 50% in their differences, and 85% of those with the right sign). Its mean signed error is -9.8%, and its largest is 3.71 Å². Its differences between related molecules are 38% off, and 10 of the 11 that are clearly not zero have the right sign. On those 13, BEB on G₀W₀'s levels is off by 22.7%, and misses the limits too. On 7 more (alcohols, oxides of nitrogen and C2H2), which are too few to judge, the two are off by 12.5% and 20.6%, or 16.1% and 19.5% with a rough value for SiMe4.", "The rates, and the cross sections away from the peak, aren't checked.", "On 240 measured photoelectron bands up to 20 eV, of 50 small closed-shell molecules with no metal (matched in order), G₀W₀ is off by a mean of 0.24 eV (1.6%) and at most 1.0 eV, which passes the limit of 3% that was set beforehand. On 58 measured first bands of closed shells, many with heavy atoms, G₀W₀ is off by a mean of 0.15 eV (1.3%) and at most 0.5 eV, which passes the limit of 3% that was set beforehand. Radicals' aren't checked.", "On 16 measured polarisabilities (of hydrides, halides, three metallocenes and OsO4), ωB97M-V is off by a mean of 0.31 Å³ (3.6%), which passes the limit of 6% that was set beforehand, as do its trends. It had no case like this one, so this counts as unchecked."], "vertical_ionisation_energy_eV": {"ωB97M-V": 6.89, "PBE0-D3(BJ)": 6.73, "r²SCAN-D4": 6.72, "B2GP-PLYP-D3(BJ)": 6.8, "CCSD(T)": 6.94}, "Hartree–Fock_orbitals_[binding_eV,kinetic_eV,electrons]": [[6.8, 23.2, 2, "moved to the ionisation energy"], [10.5, 41.3, 2], [12.8, 25.7, 2], [13.8, 26.8, 4], [14.4, 34.2, 4], [14.6, 29.3, 2], [15.4, 27.7, 4], [17.7, 30.9, 4], [18.4, 26.7, 2], [22.6, 38.3, 2], [24.1, 35.8, 2], [26.4, 37.0, 4], [30.3, 351.5, 10], [34.2, 46.8, 2], [121.5, 166.7, 6], [177.6, 88.7, 2], [305.9, 435.9, 8], [424.2, 601.9, 2]], "BEB_cross_section_Å²": {"8 eV": 0.444, "10 eV": 1.21, "12 eV": 2.0, "15 eV": 3.41, "20 eV": 6.94, "30 eV": 12.1, "50 eV": 16.4, "70 eV": 17.2, "100 eV": 16.6, "200 eV": 13.2, "500 eV": 7.88, "1000 eV": 4.85}, "its_peak": {"eV": 72, "Å²": 17.2}, "BEB_rate_coefficient_for_Maxwellian_electrons_m³_per_s": {"kT = 2 eV": {"value": 1.3e-15, "with_the_methods'_highest_and_lowest_ionisation_energies": [1.3e-15, 1.5e-15]}, "kT = 3 eV": {"value": 6.5e-15, "with_the_methods'_highest_and_lowest_ionisation_energies": [6.3e-15, 7e-15]}, "kT = 5 eV": {"value": 3e-14, "with_the_methods'_highest_and_lowest_ionisation_energies": [3e-14, 3.1e-14]}, "kT = 10 eV": {"value": 1.3e-13, "with_the_methods'_highest_and_lowest_ionisation_energies": [1.3e-13, 1.3e-13]}}, "on_G₀W₀'s_levels": {"G₀W₀_levels_[binding_eV,kinetic_eV,electrons,make-up]": [[6.9, 26.9, 2, "33% Ga 4s, 33% Ga 4p"], [9.5, 43.8, 2, "50% N 2p"], [12.1, 25.5, 2, "43% Ga 4s, 39% C 2p"], [12.9, 27.5, 4, "57% C 2p, 38% H 1s"], [13.5, 34.5, 4, "52% C 2p, 30% H 1s"], [13.8, 30.4, 2, "57% C 2p, 40% H 1s"], [14.6, 28.4, 4, "60% C 2p, 35% H 1s"], [16.5, 31.9, 4, "50% C 2p, 23% H 1s"], [16.8, 26.8, 2, "49% C 2p, 23% N 2p"], [20.3, 39.6, 2, "36% H 1s, 24% C 2p"], [21.0, 46.3, 2, "48% C 2s, 38% H 1s"], [23.4, 55.1, 2, "44% C 2s, 29% H 1s"], [23.5, 46.1, 2, "46% C 2s, 29% H 1s"], [24.6, 346.2, 10, "97% Ga 3d"], [29.2, 47.3, 2, "43% N 2s, 26% C 2s"], [103.6, 165.6, 6, "100% Ga 3p", "DFT's"], [154.5, 87.9, 2, "100% Ga 3s", "DFT's"], [279.9, 435.5, 8, "99% C 1s", "DFT's"], [393.1, 601.4, 2, "100% N 1s", "DFT's"]], "BEB_cross_section_Å²": {"8 eV": 0.408, "10 eV": 1.18, "12 eV": 2.02, "15 eV": 3.92, "20 eV": 7.97, "30 eV": 13.7, "50 eV": 18.2, "70 eV": 19.0, "100 eV": 18.4, "200 eV": 14.6, "500 eV": 8.7, "1000 eV": 5.36}, "its_peak": {"eV": 70, "Å²": 19.0}, "BEB_rate_coefficient_for_Maxwellian_electrons_m³_per_s": {"kT = 2 eV": 1.4e-15, "kT = 3 eV": 6.9e-15, "kT = 5 eV": 3.3e-14, "kT = 10 eV": 1.5e-13}, "agreement": "Its first level, at 6.88 eV, is within 1% of ωB97M-V's vertical ionisation energy. Its peak is 11% above that on Hartree–Fock's levels, and its rate at kT = 3 eV is 7% above theirs."}, "in_ωB97M-V": {"dipole_moment_D": 3.33, "mean_polarisability_Å³": 16.0}, "atoms_in_ωB97X-D3(BJ)_Å": "Ga 0.000 0.000 0.000; C -1.825 0.804 0.491; H -1.786 1.551 1.305; H -2.511 0.002 0.816; H -2.295 1.295 -0.382; C 1.221 2.666 1.247; N 0.963 2.307 -0.144; C 0.062 3.260 -0.786; C 2.212 2.173 -0.891; H 0.269 2.740 1.793; H 1.756 3.632 1.334; H 1.834 1.882 1.720; H -0.872 3.331 -0.213; H -0.180 2.912 -1.801; H 0.515 4.269 -0.860; H 2.770 3.130 -0.931; H 2.842 1.406 -0.419; H 1.994 1.846 -1.919", "run_times": ["ωB97X-D3(BJ) relaxations of a neutral species, with its vibrations, and its single points in four functionals and with spin–orbit coupling, and its ions at that structure, its Hartree–Fock orbitals and its dipole in small fields, in PySCF (18 atoms): 563 s on 8 vCPUs (AMD EPYC).", "ωB97X-D3(BJ) single points of a neutral and its cation, with the neutral's Hartree–Fock orbitals and G0W0 levels, in PySCF (18 atoms): 169 s on 4 vCPUs (AMD EPYC)."]}